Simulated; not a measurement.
{"material": "amorphous ZnSnO₃", "defect": "Mn in place of Sn", "method": "These results are calculated by density functional theory, in the hybrid HSE06 unless a key names another functional. The film is modelled by 6 periodic cells, with no surface, which were chosen from 8 for a low energy and a wide gap. First the learned potential PET-MAD-S 1.6 quenched them from the melt at about 60 K/ps, with springs to keep hot anions from pairing. r²SCAN then aged each by keeping whichever of over 100 local disturbances lowered it, and r²SCAN+rVV10 relaxed it to zero stress. Plain r²SCAN then relaxed its atoms once more. Each site is a random Sn atom of a cell. The film only relaxes about the defect, and isn't melted or annealed with it, so an impurity that was there during growth may be bonded otherwise. Our plane-wave PAW DFT code relaxed each charge at fixed volume and spin, first in r²SCAN (500 eV) from distorted starts and from the neighbouring charges' structures, and then in HSE06 (450 eV) from the best of those, at the k-point (¼, ¼, ¼), with Γ too for the band edges. Spin–orbit coupling and zero-point motion are left out. Charged cells have Kumagai and Oba's correction, and vertical levels that of Gake et al., both in our own code, with the film's dielectric constants from perturbation theory in r²SCAN, at Γ in one to three of its cells.", "known_error": "In our tests, mostly on vacancies, H and main-group guests in oxides and nitrides, a site's thermodynamic level in HSE06 moved by 0.05 eV in VASP at the same structures (root mean square), by 0.2 in a cell four times as large, and by 0.2 with 60% more starts, which moved a mean of six sites by 0.1. Most hardly moved, and a few by 1 eV or more. Those starts moved HSE06's vertical levels by 0.4 eV, and formation energies in both HSE06 and r²SCAN by 0.2, apart from two sites in Si₃N₄. Where we compared them, HSE06's gaps of such cells lay from about 1.5 eV under measured ones (SiO₂ and AlN) to about 1 over (Nb₂O₅), so whether a level near an edge is in a real film's gap isn't settled.", "check_against_measurements": "In HSE06, eleven vertical levels in amorphous oxides were 0.9 eV from measured absorption, photoemission and detrapping energies (root mean square), which misses our bar of 0.6, though an absorption also has the attraction that these leave out. The error in a change was 1.2 eV, against 2.1 for predicting none. HSE06's thermodynamic levels in two silicate glasses failed against redox potentials in melts: under 80% of pairs were in order, and changes were worse than predicting none. A melt compensates each charge and these cells don't, and the errors follow the defect's charge, by about 1 eV for each unit.", "definitions": "A level is the Fermi level at which two relaxed charges are equal in energy, whatever barrier lies between them. A vertical level keeps the atoms of its first charge, and has no attraction between electron and hole. Each method's edges are its own highest filled and lowest empty levels of the same cell with nothing added. They can be tail states, and they and the film's own traps can lie on the miscoordinated atoms that a fast quench leaves. U is the level at which a charge gains an electron less that at which it loses one. It is given only at sites where every carrier is on or beside the defect, and the spin on the Mn changes in both steps with no bond between anions made or broken, so its mean needn't be the difference of the mean levels. A carrier counts as spread if under about half of it lies in a sphere of 15 atoms' volume. So small a cell can't hold a shallow, hydrogen-like state. A state with no unpaired electron is spin-restricted. Each method has its own state of each charge, which is the lowest that it found, except that one with a spread carrier has to be 0.7 eV lower to count, and one with a carrier trapped elsewhere 0.5 eV. Charges that weren't tried can be lower, as the film itself can trap further carriers. A bond is any contact within 0.45 Å of the covalent radii's sum that no third atom bridges at over 80°. Formation energies have the Fermi level at the method's own valence edge, and exchange atoms with δ-Mn and grey Sn. They leave out what the glass itself gained, where undoing the defect shows a gain. If the Mn held all the change, its formal valence would be the charge plus 4. An atom's spin or share is that in its Voronoi cell.", "charges_tried": ["+1", "0", "−1", "−2"], "site": "5 of 6", "place_angstrom": [2.3, 6.93, 6.41], "bonds_of_the_Sn_that_was_there_in_r2scan": "O at 1.93, O at 1.98, O at 1.98, O at 2.07, O at 2.25 Å", "the_host_cells_atoms_by_number_of_bonds_in_r2scan": {"O": {"3": 44, "4": 19}, "Sn": {"5": 6, "6": 15}, "Zn": {"3": 1, "4": 15, "5": 5}}, "structure_before_relaxing_made_from_the_r2scan_host": {"lattice_angstrom": [[10.829, -0.054, -0.116], [-0.051, 10.991, 0.168], [-0.115, 0.17, 10.831]], "positions_angstrom": {"O1": [5.59, 1.34, 6.99], "O2": [10.02, 7.13, 3.83], "O3": [5.53, 1.42, 10.45], "O4": [0.97, 8.15, 5.74], "O5": [3.1, 6.61, 8.19], "O6": [7.96, 2.64, 5.92], "O7": [8.58, 5.85, 9.74], "O8": [3.0, 1.12, 8.79], "O9": [9.78, 3.94, 2.46], "O10": [4.75, 8.95, 3.37], "O11": [2.29, 5.01, 5.63], "O12": [2.45, 0.02, 1.31], "O13": [3.14, 5.42, 10.56], "O14": [0.18, 4.65, 10.52], "O15": [4.3, 9.68, 7.27], "O16": [6.32, 9.38, 0.71], "O17": [3.99, 10.98, 5.03], "O18": [1.65, 11.0, 6.86], "O19": [8.86, 8.48, 10.56], "O20": [10.04, 9.82, 4.89], "O21": [0.06, 1.63, 1.02], "O22": [8.53, 11.06, 10.57], "O23": [6.7, 10.26, 5.08], "O24": [7.37, 0.75, 2.51], "O25": [5.36, 3.75, 1.13], "O26": [0.18, 2.15, 6.53], "O27": [10.34, 6.23, 1.42], "O28": [4.1, 4.98, 3.24], "O29": [10.47, 1.85, 9.08], "O30": [9.43, 8.11, 7.89], "O31": [7.02, 9.9, 8.58], "O32": [8.67, 6.55, 5.96], "O33": [-0.08, 9.27, 1.86], "O34": [9.08, 0.14, 7.23], "O35": [9.76, 4.13, 7.56], "O36": [1.73, 3.93, 8.41], "O37": [1.72, 7.09, 3.13], "O38": [7.68, 6.02, 1.39], "O39": [1.74, 1.89, 4.02], "O40": [0.34, 10.25, 9.75], "O41": [8.08, 3.14, 0.38], "O42": [8.03, 9.15, 2.89], "O43": [6.97, 3.7, 3.3], "O44": [9.81, 1.39, 3.95], "O45": [5.64, 7.29, 9.68], "O46": [4.26, 2.4, 3.42], "O47": [1.15, 7.55, 10.08], "O48": [1.65, 4.16, 2.46], "O49": [5.39, 4.43, 5.74], "O50": [2.81, 2.67, 11.07], "O51": [6.69, 6.54, 3.9], "O52": [7.55, 2.42, 8.59], "O53": [7.12, 5.17, 7.52], "O54": [5.1, 3.88, 8.73], "O55": [4.78, 6.73, 1.62], "O56": [3.26, 2.58, 6.41], "O57": [4.83, 0.5, 1.97], "O58": [1.57, 10.34, 3.98], "O59": [0.53, 6.11, 7.54], "O60": [10.59, 4.4, 4.78], "O61": [3.67, 9.74, 10.33], "O62": [3.77, 7.46, 5.21], "O63": [6.07, 7.85, 6.53], "Sn64": [9.12, 9.78, 8.98], "Sn65": [6.37, 3.23, 7.13], "Sn66": [3.69, 0.75, 10.75], "Sn67": [3.3, 4.15, 1.37], "Sn68": [0.3, 5.53, 3.24], "Sn69": [3.69, 3.75, 4.83], "Sn70": [9.11, 6.01, 7.84], "Sn71": [0.68, 4.13, 6.64], "Sn72": [3.1, 0.59, 3.19], "Sn73": [9.31, 4.73, 0.6], "Sn74": [6.05, 5.35, 2.4], "Sn75": [0.51, 0.6, 5.14], "Sn76": [6.04, 2.21, 2.37], "Sn77": [6.69, 6.14, 5.83], "Sn78": [0.55, 8.67, 3.74], "Sn79": [3.68, 0.59, 6.79], "Sn80": [4.95, 9.14, 5.39], "Sn81": [1.51, 5.75, 9.39], "Sn82": [6.21, 10.0, 2.59], "Sn83": [9.23, 2.17, 7.5], "Zn84": [6.58, 10.94, 10.15], "Zn85": [8.8, 9.61, 1.2], "Zn86": [7.02, 11.01, 6.89], "Zn87": [3.4, 3.05, 8.45], "Zn88": [4.63, 5.74, 9.18], "Zn89": [8.48, 10.83, 4.2], "Zn90": [3.67, 7.14, 3.21], "Zn91": [6.38, 3.17, 10.1], "Zn92": [0.3, 2.49, 2.72], "Zn93": [9.81, 8.19, 5.99], "Zn94": [5.59, 8.6, 8.3], "Zn95": [10.76, 7.73, 0.39], "Zn96": [8.34, 7.21, 2.96], "Zn97": [9.13, 1.87, 10.69], "Zn98": [0.98, 0.76, 8.34], "Zn99": [8.88, 3.23, 4.21], "Zn100": [0.57, 10.82, 0.89], "Zn101": [7.39, 7.23, 10.49], "Zn102": [1.99, 9.17, 9.72], "Zn103": [4.83, 8.13, 0.33], "Zn104": [0.9, 2.86, 10.41], "Mn105": [2.3, 6.93, 6.41]}}, "gap_in_hse06_ev": 2.44, "gap_in_r2scan_ev": 1.25, "levels": [{"charges": "+1/0", "above_valence_edge_in_hse06_ev": 0.9, "below_conduction_edge_in_hse06_ev": 1.54, "above_valence_edge_in_r2scan_ev": 0.51}, {"charges": "0/−1", "above_valence_edge_in_hse06_ev": 1.37, "below_conduction_edge_in_hse06_ev": 1.07, "above_valence_edge_in_r2scan_ev": 1.08}, {"charges": "−1/−2", "above_valence_edge_in_hse06_ev": 3.36, "below_conduction_edge_in_hse06_ev": -0.92, "notes_on_hse06": ["Here it lies above the conduction edge, so charge −2 is at best metastable."]}], "vertical_levels": [{"from_charge": "+1", "to_charge": "0", "above_valence_edge_in_hse06_ev": 2.76, "below_conduction_edge_in_hse06_ev": -0.32, "notes_on_hse06": ["Here it lies within the conduction band."]}, {"from_charge": "0", "to_charge": "+1", "above_valence_edge_in_hse06_ev": -0.28, "below_conduction_edge_in_hse06_ev": 2.72, "notes_on_hse06": ["Here it lies within the valence band."]}, {"from_charge": "0", "to_charge": "−1", "above_valence_edge_in_hse06_ev": 2.66, "below_conduction_edge_in_hse06_ev": -0.22, "notes_on_hse06": ["Here it lies within the conduction band."]}, {"from_charge": "−1", "to_charge": "0", "above_valence_edge_in_hse06_ev": 0.24, "below_conduction_edge_in_hse06_ev": 2.19}, {"from_charge": "−2", "to_charge": "−1", "above_valence_edge_in_hse06_ev": 1.82, "below_conduction_edge_in_hse06_ev": 0.62}], "u_by_charge_in_hse06_ev": {"0": 0.47, "−1": 1.99}, "states_in_hse06": [{"charge": "+1", "unpaired_electrons": 2, "carriers": "on or beside the defect", "lowest_of_the_charges_tried_at_fermi_levels": "below 0.90 eV", "formation_energy_in_r2scan_ev": -0.58, "correction_included_in_hse06_ev": 0.0, "bonds_of_the_added_Mn": "O at 1.59, O at 1.69, O at 1.73, O at 1.80 Å", "atoms_with_most_spin": [{"atom": "Mn105", "spin": 1.84}], "other_minima": [{"uncorrected_energy_over_this_in_hse06_ev": 0.43, "unpaired_electrons": 4}], "unpaired_electrons_tried_in_either_method": [0, 2, 4], "starts": {"HSE06": 2, "r²SCAN": 18}, "largest_force_ev_per_angstrom": 0.01, "relaxed_positions_of_atoms_that_moved_over_0.15_angstrom": {"O2": [10.12, 7.17, 3.97], "O3": [5.56, 1.47, 10.71], "O4": [1.39, 7.84, 6.01], "O5": [3.07, 6.6, 7.96], "O10": [4.83, 8.8, 3.49], "O11": [2.38, 5.12, 5.72], "O20": [10.19, 9.72, 4.94], "O27": [10.26, 6.29, 1.54], "O43": [6.92, 3.57, 3.2], "O57": [4.78, 0.35, 2.05], "O58": [1.67, 10.23, 4.06], "O59": [0.35, 6.08, 7.69], "O60": [10.74, 4.4, 4.77], "O62": [3.85, 7.28, 5.33], "Sn76": [5.97, 2.11, 2.21], "Zn99": [8.75, 3.08, 4.12], "Mn105": [2.57, 6.81, 6.32]}}, {"charge": "0", "unpaired_electrons": 3, "carriers": "on or beside the defect", "lowest_of_the_charges_tried_at_fermi_levels": "above 0.90 eV and below 1.37 eV", "formation_energy_in_r2scan_ev": -0.07, "bonds_of_the_added_Mn": "O at 1.74, O at 1.81, O at 1.85, O at 1.90, O at 2.10 Å", "atoms_with_most_spin": [{"atom": "Mn105", "spin": 2.91}], "unpaired_electrons_tried_in_either_method": [1, 3], "starts": {"HSE06": 1, "r²SCAN": 10}, "largest_force_ev_per_angstrom": 0.029, "relaxed_positions_of_atoms_that_moved_over_0.15_angstrom": {"O4": [1.1, 7.99, 5.71], "O5": [3.06, 6.54, 8.0], "O46": [4.29, 2.35, 3.58], "O62": [3.56, 7.42, 5.32], "Sn80": [4.81, 9.08, 5.45], "Sn82": [6.2, 9.97, 2.75]}}, {"charge": "−1", "unpaired_electrons": 4, "carriers": "on or beside the defect", "lowest_of_the_charges_tried_at_fermi_levels": "above 1.37 eV", "formation_energy_in_r2scan_ev": 1.01, "correction_included_in_hse06_ev": 0.21, "bonds_of_the_added_Mn": "O at 1.81, O at 1.88, O at 1.92, O at 2.10, O at 2.24 Å", "atoms_with_most_spin": [{"atom": "Mn105", "spin": 3.75}], "unpaired_electrons_tried_in_either_method": [0, 2, 4], "starts": {"HSE06": 2, "r²SCAN": 12}, "largest_force_ev_per_angstrom": 0.01, "relaxed_positions_of_atoms_that_moved_over_0.15_angstrom": {"O46": [4.28, 2.35, 3.57], "O62": [3.56, 7.5, 5.31], "Sn80": [4.82, 9.09, 5.44]}}, {"charge": "−2", "unpaired_electrons": 5, "carriers": "on or beside the defect", "correction_included_in_hse06_ev": 0.67, "bonds_of_the_added_Mn": "O at 1.96, O at 2.01, O at 2.02, O at 2.20 Å", "atoms_with_most_spin": [{"atom": "Mn105", "spin": 4.6}], "other_minima": [{"uncorrected_energy_over_this_in_hse06_ev": 0.15, "unpaired_electrons": 3, "carriers": "some away from the defect"}, {"uncorrected_energy_over_this_in_hse06_ev": 0.16, "unpaired_electrons": 5, "carriers": "some away from the defect"}], "unpaired_electrons_tried_in_either_method": [1, 3, 5], "starts": {"HSE06": 4, "r²SCAN": 14}, "largest_force_ev_per_angstrom": 0.037, "relaxed_positions_of_atoms_that_moved_over_0.15_angstrom": {"O10": [4.7, 9.11, 3.32], "O59": [0.37, 6.1, 7.66], "O62": [3.92, 7.43, 5.12], "Zn93": [9.96, 8.17, 6.08]}}]}